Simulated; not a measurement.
{"formula": "K2NaHoCl6", "space_group": "P2_1/c", "property": "electric field gradients and quadrupole couplings", "method": {"name": "r²SCAN+rVV10", "program": "our DFT code", "known_error": "In our tests on 74 crystals, 83 quadrupole couplings of various elements lay typically 10% from the measured ones, and within 25% four times in five, though small ones can be far off."}, "notes": ["The gradients are for atoms at rest. Vzz is the tensor's principal value of largest size. A coupling is the size of eQVzz/h, for the isotope's tabulated quadrupole moment Q (Stone, IAEA, INDC(NDS)-0833, 2021). A site's number counts its element's sites in the structure's order.", "Any hyperfine field from the 4f moments of Ho is left out.", "The remaining notes are on the crystal's structure and ground state.", "Ho is calculated as trivalent, with its 4f electrons held in the core, so their moment and levels are left out. Its PAW file is pslibrary's, regenerated with an added f projector that was set by agreement with VASP.", "The gap in r²SCAN+rVV10 is usually too narrow, but the 4f levels that are left out, above all Pr's and Tb's, can really lie inside a wide gap, and make the real one narrower still."], "caution": "Some of these results are doubtful; see the notes after them.", "values": {"sites": {"K": {"Vzz_1e21_V_per_m2": -0.73, "asymmetry": 0.28, "isotope": "39K", "quadrupole_coupling_size_MHz": 1.07, "highest_NQR_line_MHz": 0.541}, "Na": {"Vzz_1e21_V_per_m2": -0.159, "asymmetry": 0.97, "isotope": "23Na", "quadrupole_coupling_size_MHz": 0.4, "highest_NQR_line_MHz": 0.229}, "Ho": {"Vzz_1e21_V_per_m2": null}, "Cl1": {"Vzz_1e21_V_per_m2": 3.35, "asymmetry": 0.26, "Vzz_axis": "towards a neighbouring Ho", "isotope": "35Cl", "quadrupole_coupling_size_MHz": 6.62, "highest_NQR_line_MHz": 3.35}, "Cl2": {"Vzz_1e21_V_per_m2": 3.76, "asymmetry": 0.34, "Vzz_axis": "towards a neighbouring Ho", "isotope": "35Cl", "quadrupole_coupling_size_MHz": 7.42, "highest_NQR_line_MHz": 3.78}, "Cl3": {"Vzz_1e21_V_per_m2": 3.46, "asymmetry": 0.38, "Vzz_axis": "towards a neighbouring Ho", "isotope": "35Cl", "quadrupole_coupling_size_MHz": 6.83, "highest_NQR_line_MHz": 3.5}}}, "structure": {"cell": {"a": 7.079, "b": 7.51, "c": 12.379, "beta": 124.17}, "sites": [["K", "4e", 0.2231, 0.0758, 0.7491], ["Na", "2a", 0, 0, 0], ["Ho", "2d", 0.5, 0, 0.5], ["Cl", "4e", 0.1491, 0.1892, 0.4505], ["Cl", "4e", 0.2649, 0.7059, 0.4488], ["Cl", "4e", 0.3561, 0.0258, 0.255]], "relaxed_in": "r²SCAN+rVV10", "starting_structure": "a calculated one from the Alexandria database"}, "ground_state": {"method": "r²SCAN+rVV10", "program": "our DFT code", "energy_above_hull_meV_per_atom": 9, "magnetic_order_without_4f_moments": "none"}, "notes_on_the_results": {"notes": ["In 10²¹ V/m², Vzz comes out as +1.4 (asymmetry 0.85) at Ho. That isn't given as a value, since the 4f electrons are frozen as a round shell, which leaves out their own gradient.", "By Löwdin's projections, Cl1's p orbital along the axis of Vzz holds 1.82 electrons, and the two across it 1.90 each on average; Cl2's p orbital along the axis of Vzz holds 1.82 electrons, and the two across it 1.90 each on average; Cl3's p orbital along the axis of Vzz holds 1.82 electrons, and the two across it 1.90 each on average. These counts move charge from anions to cations, so they compare only between sites with like neighbours, and to about 0.03 electron. In our tests an imbalance of under 0.2 electron followed the gradient poorly.", "Where the asymmetry is near 1, Vzz's sign and axis say little.", "The remaining notes are on the crystal's structure and ground state.", "Learned potentials relaxed some other structures of this formula and put them higher, and DFT didn't calculate them, so one may still be lower."]}, "run_times": {"this_property": ["Our DFT code, r²SCAN+rVV10 single point with electric field gradients (20 atoms, 72 k-points): 14 s on 16 vCPUs (Intel Xeon).", "Our DFT code, r²SCAN+rVV10 single point (20 atoms, 72 k-points): 19 s on 16 vCPUs (Intel Xeon).", "Together these used 8.8 vCPU-minutes."]}}